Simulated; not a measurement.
{"formula": "PbGe(PO4)2", "space_group": "C2/c", "property": "band gap under pressure", "method": {"name": "r²SCAN, from cells of slightly less and more volume with the shape and atoms relaxed, at 0 K", "program": "dft", "known_error": "In our tests of r²SCAN on nine mostly stiff crystals without moments, the gap's dE/d ln V was on average 1.0 eV from the measured one and its dE/dP 7 meV per GPa, though a soft crystal's error per GPa can be many times that."}, "notes": ["The slopes leave out spin–orbit coupling, which can change them.", "The remaining notes are on the crystal's structure and ground state.", "The gap in r²SCAN is typically 20 to 30% too narrow, by our tests.", "With spin–orbit coupling a gap in r²SCAN is usually too narrow, so it needn't be nearer the real one than the gap without."], "structure": {"cell": {"a": 16.518, "b": 5.065, "c": 7.979, "beta": 115.11}, "sites": [["Pb", "4e", 0, 0.673, 0.25], ["Ge", "4c", 0.25, 0.25, 0], ["P", "8f", 0.1494, 0.2395, 0.2649], ["O", "8f", 0.0554, 0.2852, 0.1173], ["O", "8f", 0.1515, 0.0272, 0.8641], ["O", "8f", 0.1694, 0.4643, 0.4105], ["O", "8f", 0.2234, 0.2309, 0.1996]], "relaxed_in": "r²SCAN", "starting_structure": "a calculated one from the Materials Cloud three-dimensional crystals database, as copied in the data set Massive Atomic Diversity"}, "values": {"gap_slope_with_pressure_meV_per_GPa": 79.7, "gap_slope_with_log_volume_eV": -5.54, "least_direct_gap_slope_with_log_volume_eV": -5.54, "hydrostatic_bulk_modulus_GPa": 69.5}, "ground_state": {"method": "r²SCAN", "program": "dft", "energy_above_hull_meV_per_atom": 0, "band_gap_eV": 4.89, "band_gap_with_spin_orbit_eV": 4.44, "magnetic_order": "none"}, "notes_on_the_results": {"notes": ["With 2% less and more volume (steps of 0.02 in ln V), and the shape and atoms relaxed, the pressure changes by +1.44 and −1.34 GPa, which is a bulk modulus of 69.5 GPa. Each 1% of volume changes a by 0.63%, b by 0.02% and c by 0.48%, and the angles too.", "The r²SCAN gap changes by +114 meV when squeezed and by −107 meV when stretched, so dE/d ln V is −5.54 eV and dE/dP is 79.7 meV per GPa.", "The gap stays direct, so the least direct gap has nearly the same slope."]}, "run_times": {"this_property": ["r²SCAN relaxation in a fixed cell, 9 runs (24 atoms, 135 k-points): from 13 s (1 step) to 32 s (6 steps) on 16 vCPUs (AMD EPYC), summing to 3.5 min.", "r²SCAN single point with band energies, 3 runs (24 atoms, 36 k-points, bands at 52 k-points): 10 to 12 s each on 16 vCPUs (AMD EPYC), summing to 34 s.", "Together these used 65 vCPU-minutes."]}}